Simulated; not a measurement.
{"formula": "Sb2S3", "space_group": "Pnma", "property": "point defect", "of": {"defect": "interstitial S"}, "method": {"name": "r²SCAN+rVV10 supercell at one k-point, searched from several starting structures in PBEsol, corrected for its size, and set against HSE06's band edges, with the energies of the states that are stable or nearly so from a larger supercell of 120 atoms", "program": "VASP 6.6.1, with our DFT code for the band edges and the permittivity, and pydefect 0.10.1 for the correction", "known_error": "This sort of defect wasn't checked systematically, but donors' levels deeper than 0.1 eV were 0.4 eV from measured ones on average, and anion vacancies' 0.6 eV; formation energies were 0.5 eV off for Schottky and Frenkel pairs, nearly all in halides, and a like calculation of neutral oxygen vacancies was 0.8 eV off; those tests had no larger supercell."}, "notes": ["Charges from +4 to −2 were calculated, in a supercell of 60 atoms whose images lie 11.2 Å apart. There, at one mean-value k-point, away from Γ, VASP relaxed 56 defect structures with PBEsol, and then, with r²SCAN+rVV10, the best at each charge that the defect held. A relaxation stops, often at its first step in the second functional, once it is predicted to gain under 4 meV more in the first or 8 meV in the second, and that gain is counted. One that runs out of steps may have up to 50 meV left. The size correction (after Kumagai and Oba) uses a static permittivity of 11 to 124 by axis.", "Each charge's spin was chosen at a k-point that splits degenerate levels, and in PBEsol unless another came close there, so a higher one may be the true one. Only its likeliest places were calculated, so a lower one may have been missed. Only the nearest neighbours are listed, so longer bonds may be left out.", "The remaining notes are on the crystal's structure and ground state.", "The gap in r²SCAN+rVV10 is typically 20 to 30% too narrow, by our tests."], "caution": "Some of these results are doubtful; see the notes after them.", "values": {"host_band_gap_eV": 1.82, "stable_charges": [4, 2, 0, -2], "further_charges_may_be_stable": true, "transition_levels": [{"charges": "+4/+2", "above_valence_band_eV": 0.52, "below_conduction_band_eV": 1.31}, {"charges": "+2/0", "above_valence_band_eV": 0.57, "below_conduction_band_eV": 1.26}, {"charges": "0/-2", "above_valence_band_eV": 1.19, "below_conduction_band_eV": 0.63}], "formation_energy_with_fermi_level_at_valence_band_top_eV": {"+4": -1.18, "+3": -0.55, "+2": -0.14, "+1": 0.81, "0": 0.99, "-2": 3.38}, "formation_energy_with_fermi_level_in_mid_gap_eV": 0.99, "growth_for_these_energies": {"favours_the_defect": "most", "chemical_potentials_from_elements_at_0_K_eV": {"S": 0.0}, "in_equilibrium_with": ["elemental S"]}, "opposite_growth": {"chemical_potentials_from_elements_at_0_K_eV": {"S": -0.53}, "in_equilibrium_with": ["elemental Sb"], "adds_to_formation_energy_eV": 0.53}, "capture_of_a_carrier": {"charge_before": 1, "captures": "hole", "zero_phonon_line_eV": 0.95, "relaxation_energy_eV": 0.7, "mean_phonon_energy_meV": null, "huang_rhys_factor": null, "classical_barrier_to_nonradiative_capture_eV": null, "emission_peak_if_radiative_eV": null, "emission_width_at_300_K_eV": null}}, "structure": {"cell": {"a": 11.472, "b": 3.841, "c": 11.215}, "sites": [["Sb", "4c", 0.029, 0.25, 0.1734], ["Sb", "4c", 0.3525, 0.25, 0.9652], ["S", "4c", 0.0496, 0.25, 0.6224], ["S", "4c", 0.2048, 0.25, 0.3092], ["S", "4c", 0.376, 0.25, 0.5607]], "relaxed_in": "r²SCAN+rVV10", "starting_structure": "a measured one from the Crystallography Open Database"}, "ground_state": {"method": "r²SCAN+rVV10", "program": "our DFT code", "energy_above_hull_meV_per_atom": 0, "magnetic_order": "none"}, "notes_on_the_results": {"notes": ["Aligned by the mean electrostatic potential, HSE06's valence-band top lies 0.21 eV below r²SCAN+rVV10's, and its conduction-band bottom 0.17 eV above r²SCAN+rVV10's, whose gap is 1.45 eV with the supercell's settings. These values leave out spin–orbit coupling, which narrows the ground state's gap by 0.05 eV. Unless it is said below, a deep level stays put while those edges move, so its depth changes by that edge's shift.", "With r²SCAN+rVV10, VASP also relaxed the states that are stable or nearly so in a larger supercell, of 120 atoms whose images lie 16.0 Å apart, and corrected them likewise. That changed their energies by +0.27 eV at +4, +0.18 eV at +3, −0.06 eV at +2, −0.13 eV at +1, −0.06 eV at 0 and −0.12 eV at −2. The results include those changes, while the structures, the relaxation that follows a capture and any other state's energy are the first cell's. Counting from the valence-band top, the first cell alone gave (+4/0) at 0.63 eV; (0/−2) unsettled at 1.22 eV. A still larger cell might move (+4/+2) by up to as much again, either way.", "The level (+4/+2) takes more than one electron at once (negative U), and there the charge +3 lies 0.11 eV higher. The level (+2/0) takes more than one electron at once (negative U), and there the charge +1 lies 0.38 eV higher. The level (0/−2) is where those two charges cross, but the charge −1 may be stable between them, since the search for a trapped hole found only one that has at most a quarter of its orbital on any one atom, and whose depth this method can't give. The charge of 0 may not be stable at all, since the state at a charge of −1 may lie lower.", "At a charge of −2, it has 4 Sb at 2.53 to 2.77 Å and 2 S at 2.86 to 2.90 Å. At a charge of 0, it has 1 S at 2.03 Å, and one S atom has moved 1.1 Å away from it. At a charge of +2, it has 2 S at 2.07 Å. At a charge of +4, it has 2 S at 2.00 to 2.04 Å.", "At a charge of +1 the defect can capture a hole from the valence-band top, which frees 0.95 eV. The atoms then rearrange, by 22.7 amu^½ Å in mass-weighted distance, and give 0.70 eV to phonons, so the emission peaks at 0.25 eV. Of that relaxation, 0.13 eV is the correction for the cell's size, mostly for the ions' polarisation beyond it. The motion and its forces are only those within the cell. An atom moves by 1.5 Å or more, so that distance is too long if a like site lies nearer. By the forces that set off that motion, the phonons' mean energy is 9 meV, and so the Huang–Rhys factor is 80. That makes the band 0.18 eV wide at half its height in the cold, and 0.45 eV at 300 K. The two states' parabolas cross 0.02 eV up, which is the classical barrier to capture without light. Any error in HSE06's gap passes into these energies. This capture is at the level (+2/+1), 0.95 eV above the valence-band top and 0.87 eV below the conduction-band bottom. That isn't among the levels above, since the state at a charge of +1 misses being stable by 0.38 eV where it comes nearest. In that state, with one unpaired electron and 44% of the atoms' spin on three S and one Sb, it has 1 S at 2.01 Å, and one S atom has moved 1.1 Å away from it. One pair of parabolas doesn't describe so long a move, so the phonons' energy, the Huang–Rhys factor and the barrier can't be trusted. By these energies so much of what the capture frees goes to phonons that it would hardly give light, so its peak and width are only for information. In our tests in GaN, this method's emission peaks were 0.15 to 0.9 eV too low.", "The search stops at a charge of +4, though the defect has more electrons to lose. So a level may be missing, and the formation energy too high where the Fermi level is low.", "These further numbers aren't settled. A state at a charge of −1 isn't counted, since a carrier might trap itself more deeply. If it is counted, then by r²SCAN+rVV10's own states, at +4, +3, +2, +1, 0, −1 and −2, the metastable (−1/−2) lies 0.33 eV above the valence-band top. A carrier in a wide orbital is counted from its band edge there, and moves with it from r²SCAN to HSE06. The energy of an electron in a wide orbital depends on the cell. At its one k-point, the perfect crystal's lowest empty level lies 0.32 eV above the conduction-band bottom. At a charge of −1 the search for a trapped hole found one that is bound by 0.27 eV, but only 22% of it lies on its leading atom. The distortion that traps the hole costs 0.47 eV, so that its light would peak at 1.09 eV.", "With the Fermi level less than 0.29 eV above the valence-band top, or less than 0.14 eV below the conduction-band bottom, its energy is below zero, so it would form until it had pushed the Fermi level back.", "The remaining notes are on the crystal's structure and ground state.", "Only estimates put some other structures of this formula higher, so one may still be lower. They rest partly on a stored DFT result in ABINIT's r²SCAN, shifted by a fit to the scale of our DFT code's r²SCAN+rVV10, and partly on a structure that a learned potential relaxed, and DFT didn't."]}, "run_times": {"this_property": ["Our DFT code, r²SCAN single point, 2 runs (20 atoms): 10 s (20 k-points) and 14 s (90 k-points) on 4 vCPUs.", "Our DFT code, r²SCAN single point with band energies, 6 runs (20 atoms): from 13 s (48 k-points, bands at 4 k-points) to 35 s (20 k-points, bands at 16 k-points) on 4 vCPUs, summing to 2.1 min.", "Our DFT code, HSE06 single point with band energies (20 atoms, 32 k-points, bands at 2 k-points): 1.9 min on 32 vCPUs (AMD EPYC).", "Our DFT code, r²SCAN DFPT Γ-point phonons, permittivity and Born charges with their ground state (20 atoms, 32 k-points, further k-points of its own for the field's response): 2.3 min on 16 vCPUs (AMD EPYC).", "Our DFT code, r²SCAN DFPT Γ-point phonons with their ground state (20 atoms, 126 k-points): 2.0 min on 16 vCPUs (AMD EPYC).", "pydefect, finite-size charge corrections, 61 runs: 2 to 6 s each on 4 vCPUs, summing to 2.9 min.", "Its runs, timed or not, include those on the perfect crystal, and any on an element, but not those behind its hull of competing phases."]}}